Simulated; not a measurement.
{"formula": "Cs2RbAs2Cl9", "space_group": "P-3m1", "property": "band gap", "method": {"name": "HSE06, without phonons or spin–orbit coupling, but for the values that name the coupling", "program": "dft", "known_error": "In our tests on 150 semiconductors to which it gave 1 to 4 eV, HSE06 missed the measured gap by 0.3 eV on average, and was up to about 1 eV too narrow in ionic ones."}, "structure": {"cell": {"a": 7.238, "c": 8.927}, "sites": [["Cs", "2d", "1/3", "2/3", 0.3266], ["Rb", "1a", 0, 0, 0], ["As", "2d", "1/3", "2/3", 0.8136], ["Cl", "3e", 0.5, 0, 0], ["Cl", "6i", 0.1757, 0.8243, 0.6722]], "relaxed_in": "r²SCAN+rVV10", "starting_structure": "a calculated one, made by putting other elements into a structure from the Materials Project or the Crystallography Open Database and relaxing it with the learned potential PET-OMat"}, "values": {"band_gap_eV": 3.16, "gap_type": "direct", "valence_top_at": "Γ", "conduction_bottom_at": "Γ", "least_direct_gap_eV": 3.16, "band_gap_with_spin_orbit_eV": 3.14}, "ground_state": {"method": "r²SCAN+rVV10", "program": "dft", "energy_above_hull_meV_per_atom": 3, "band_gap_eV": 2.61, "magnetic_order": "none"}, "notes_on_the_results": {"notes": ["The gap with spin–orbit coupling is HSE06's, less the 0.02 eV that the coupling takes from the gap in r²SCAN on this structure."]}, "run_times": {"this_property": ["HSE06 single point with band energies (14 atoms, 36 k-points, bands at 3 k-points): 35 s on 16 vCPUs (Intel Xeon Platinum 8488C).", "r²SCAN single point, 2 runs (14 atoms): 14 s (36 k-points) and 18 s (5×5×5 k-mesh) on 4 vCPUs (Intel Xeon).", "r²SCAN single point with band energies, 3 runs (14 atoms, 36 k-points): from 13 s (bands at 11 k-points) to 23 s (bands at 24 k-points) on 4 vCPUs (Intel Xeon), summing to 55 s.", "r²SCAN+SOC single point with band energies (14 atoms, 36 k-points, with a search for the band edges over many further k-points): 20 s on 16 vCPUs (Intel Xeon).", "Together these used 20 vCPU-minutes.", "Of these, the runs added for a study of the band edges with spin–orbit coupling (methods run: r²SCAN, r²SCAN+SOC) used 11 vCPU-minutes.", "A calculation may also rest on runs that weren't added for it."]}}